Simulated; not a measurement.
{"formula": "MgNiRh2", "space_group": "P4/mmm", "property": "plasma frequency and Fermi velocity", "method": {"name": "r²SCAN", "program": "The DFT code and BoltzTraP2 26.3.1", "known_error": "In our tests on 28 metals, its plasma frequencies missed the measured ones by 13% in the median and were mostly too high, most of all in the magnets Fe and FeSn, at 1.7 and 2.6 times the measured."}, "notes": ["BoltzTraP2 interpolated the bands from 1152 irreducible k-points. The sums over the Fermi surface are at 300 K, without spin–orbit coupling. The plasma frequency is Drude's, unscreened. All electrons are taken to have one mean free path λ, which isn't calculated. Correlations that make electrons heavier are left out.", "These are the figures of the magnetic order that is given, and can change much with that order.", "The remaining notes are on the crystal's structure and ground state.", "r²SCAN can give a metal moments that are too large, or that the real one lacks, and can choose the wrong order."], "structure": {"cell": {"a": 4.177, "c": 3.055}, "sites": [["Mg", "1a", 0, 0, 0], ["Ni", "1c", 0.5, 0.5, 0], ["Rh", "2e", 0, 0.5, 0.5]], "relaxed_in": "r²SCAN", "starting_structure": "a calculated one from the Alexandria database"}, "values": {"plasma_frequency_eV": 4.47, "rms_fermi_velocity_1e5_m_per_s": 4.16, "resistivity_times_mean_free_path_1e-16_ohm_m2": 11.0, "lowest_plasma_frequency_eV": 4.45, "highest_plasma_frequency_eV": 4.52, "resistivity_times_mean_free_path_along_best_axis_1e-16_ohm_m2": 10.9, "resistivity_times_mean_free_path_along_worst_axis_1e-16_ohm_m2": 11.0}, "ground_state": {"method": "r²SCAN", "program": "dft", "energy_above_hull_meV_per_atom": 70, "magnetic_order": "antiferromagnetic"}, "notes_on_the_results": {"notes": ["The plasma frequency is 4.45 eV in the ab plane and 4.52 along c, with a root mean square of 4.47. On their own k-mesh, these sums have 0.59 states per eV and atom at the Fermi level.", "The resistivity times λ is 11.0 × 10⁻¹⁶ Ω m² in the ab plane and 10.9 along c, with a harmonic mean of 11.0."]}, "run_times": {"this_property": ["r²SCAN single point with band energies, 8 runs (8 atoms, 2,028 k-points, spin-polarised): from 16 s (bands at 75 k-points) to 34 s (bands at 320 k-points) on 16 vCPUs (AMD EPYC), summing to 3.4 min.", "BoltzTraP2, band interpolation and Boltzmann transport, 4 runs (8 atoms, 18 bands): from 8 s (75 irreducible k-points) to 26 s (1,152 irreducible k-points) on 4 vCPUs (AMD EPYC), summing to 56 s.", "Together these used 58 vCPU-minutes."]}}